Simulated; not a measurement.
{"formula": "Ba7Ca2Mn3Cr2O20", "space_group": "C2/m", "property": "infrared spectrum", "method": {"name": "r²SCAN+U (U = 1.7 eV on Mn and 1 eV on Cr), from the harmonic vibrations at Γ and the Born charges, with those charges from Berry phases, and with the electronic permittivity in PBEsol+U (U = 2.8 eV on Cr and 3.9 eV on Mn)", "program": "dft", "known_error": "In our tests of r²SCAN on 200 measured infrared and Raman lines of 41 crystals, half of the frequencies were within 1.6% and nine in ten within 7%, soft ones worst, but no intensity was compared with a measurement; none of those tests was on a magnet."}, "notes": ["By symmetry, the optical modes are 29Ag + 19Bg, seen in Raman spectra alone; and 20Au + 31Bu, seen in infrared spectra alone.", "Only a few kinds of bond are examined in naming a mode's motion, so it may also stretch others.", "The lines are at their harmonic, transverse frequencies, and a negative one is imaginary. Stability away from Γ wasn't calculated. Intensities are areas, averaged over directions and for a mole of the formula as it's written. A relative one has the largest as 100, and is null where symmetry forbids the line. Brackets give the direction of the field that is absorbed. Only the main shares of the kinetic energy are given.", "The remaining notes are on the crystal's structure and ground state.", "In our tests on oxides, the gap in r²SCAN with a U missed measured ones by 0.5 eV on average, and was about as often too wide as too narrow.", "r²SCAN+U can choose the wrong magnetic order, or give one to a crystal that really has none.", "With a U, an order of the d orbitals can distort a crystal far more than it really does."], "caution": "Some of these results are doubtful; see the notes after them.", "values": {"infrared_active_lines": 51, "strongest_line_cm-1": null, "as_calculated_for_the_unstable_structure": {"strongest_line_cm-1": 728, "its_intensity_km_per_mol": 2505, "total_intensity_km_per_mol": 26108, "highest_polar_longitudinal_frequency_cm-1": 933, "lines": [{"frequency_cm-1": -60, "symmetry": "Au (∥ b)", "relative_intensity": 10, "raman_active": false, "kinetic_energy": "O 54%, Ba 45%"}, {"frequency_cm-1": -31, "symmetry": "Bu (⊥ b)", "relative_intensity": 2, "raman_active": false, "kinetic_energy": "Ba 66%, O 32%"}, {"frequency_cm-1": 45, "symmetry": "Ag", "relative_intensity": null, "raman_active": true, "kinetic_energy": "Ba 59%, O 21%"}, {"frequency_cm-1": 46, "symmetry": "Bg", "relative_intensity": null, "raman_active": true, "kinetic_energy": "Ba 60%, O 20%"}, {"frequency_cm-1": 57, "symmetry": "Au (∥ b)", "relative_intensity": 6, "raman_active": false, "kinetic_energy": "Ba 61%, O 25%"}, {"frequency_cm-1": 62, "symmetry": "Bu (⊥ b)", "relative_intensity": 4, "raman_active": false, "kinetic_energy": "Ba 65%, O 22%"}, {"frequency_cm-1": 75, "symmetry": "Bu (⊥ b)", "relative_intensity": 3, "raman_active": false, "kinetic_energy": "Ba 84%"}, {"frequency_cm-1": 82, "symmetry": "Bg", "relative_intensity": null, "raman_active": true, "kinetic_energy": "O 100%"}, {"frequency_cm-1": 82, "symmetry": "Ag", "relative_intensity": null, "raman_active": true, "kinetic_energy": "Ba 98%"}, {"frequency_cm-1": 88, "symmetry": "Bg", "relative_intensity": null, "raman_active": true, "kinetic_energy": "Ba 91%"}, {"frequency_cm-1": 88, "symmetry": "Ag", "relative_intensity": null, "raman_active": true, "kinetic_energy": "Ba 92%"}, {"frequency_cm-1": 89, "symmetry": "Au (∥ b)", "relative_intensity": 2, "raman_active": false, "kinetic_energy": "Ba 67%, O 25%"}, {"frequency_cm-1": 98, "symmetry": "Bu (⊥ b)", "relative_intensity": 3, "raman_active": false, "kinetic_energy": "Ba 72%, O 19%"}, {"frequency_cm-1": 101, "symmetry": "Bu (⊥ b)", "relative_intensity": 0, "raman_active": false, "kinetic_energy": "Ba 92%"}, {"frequency_cm-1": 101, "symmetry": "Ag", "relative_intensity": null, "raman_active": true, "kinetic_energy": "Ba 96%"}, {"frequency_cm-1": 104, "symmetry": "Au (∥ b)", "relative_intensity": 0, "raman_active": false, "kinetic_energy": "Ba 95%"}, {"frequency_cm-1": 107, "symmetry": "Bu (⊥ b)", "relative_intensity": 2, "raman_active": false, "kinetic_energy": "Ba 72%, O 22%"}, {"frequency_cm-1": 110, "symmetry": "Bg", "relative_intensity": null, "raman_active": true, "kinetic_energy": "Ba 97%"}, {"frequency_cm-1": 110, "symmetry": "Ag", "relative_intensity": null, "raman_active": true, "kinetic_energy": "Ba 97%"}, {"frequency_cm-1": 115, "symmetry": "Au (∥ b)", "relative_intensity": 0, "raman_active": false, "kinetic_energy": "O 100%"}, {"frequency_cm-1": 120, "symmetry": "Ag", "relative_intensity": null, "raman_active": true, "kinetic_energy": "Ba 83%"}, {"frequency_cm-1": 120, "symmetry": "Bu (⊥ b)", "relative_intensity": 0, "raman_active": false, "kinetic_energy": "Ba 95%"}, {"frequency_cm-1": 124, "symmetry": "Bg", "relative_intensity": null, "raman_active": true, "kinetic_energy": "O 69%, Cr 19%"}, {"frequency_cm-1": 125, "symmetry": "Ag", "relative_intensity": null, "raman_active": true, "kinetic_energy": "O 69%, Ba 17%"}, {"frequency_cm-1": 128, "symmetry": "Ag", "relative_intensity": null, "raman_active": true, "kinetic_energy": "O 39%, Ba 34%, Cr 22%"}, {"frequency_cm-1": 129, "symmetry": "Au (∥ b)", "relative_intensity": 0, "raman_active": false, "kinetic_energy": "O 70%, Ba 22%"}, {"frequency_cm-1": 129, "symmetry": "Bg", "relative_intensity": null, "raman_active": true, "kinetic_energy": "O 43%, Ba 37%"}, {"frequency_cm-1": 132, "symmetry": "Bu (⊥ b)", "relative_intensity": 2, "raman_active": false, "kinetic_energy": "O 68%, Ba 22%"}, {"frequency_cm-1": 134, "symmetry": "Bg", "relative_intensity": null, "raman_active": true, "kinetic_energy": "O 96%"}, {"frequency_cm-1": 135, "symmetry": "Au (∥ b)", "relative_intensity": 37, "raman_active": false, "kinetic_energy": "O 46%, Ba 31%, Mn 18%"}, {"frequency_cm-1": 137, "symmetry": "Bu (⊥ b)", "relative_intensity": 39, "raman_active": false, "kinetic_energy": "O 42%, Ba 31%, Mn 23%"}, {"frequency_cm-1": 138, "symmetry": "Au (∥ b)", "relative_intensity": 4, "raman_active": false, "kinetic_energy": "O 94%"}, {"frequency_cm-1": 144, "symmetry": "Ag", "relative_intensity": null, "raman_active": true, "kinetic_energy": "O 77%"}, {"frequency_cm-1": 150, "symmetry": "Bg", "relative_intensity": null, "raman_active": true, "kinetic_energy": "O 89%"}, {"frequency_cm-1": 153, "symmetry": "Bu (⊥ b)", "relative_intensity": 37, "raman_active": false, "kinetic_energy": "Ba 54%, O 23%"}, {"frequency_cm-1": 158, "symmetry": "Au (∥ b)", "relative_intensity": 0, "raman_active": false, "kinetic_energy": "O 61%, Mn 23%"}, {"frequency_cm-1": 160, "symmetry": "Bu (⊥ b)", "relative_intensity": 0, "raman_active": false, "kinetic_energy": "O 63%, Mn 23%"}, {"frequency_cm-1": 161, "symmetry": "Ag", "relative_intensity": null, "raman_active": true, "kinetic_energy": "Cr 41%, O 38%"}, {"frequency_cm-1": 181, "symmetry": "Bu (⊥ b)", "relative_intensity": 5, "raman_active": false, "kinetic_energy": "O 32%, Cr 30%, Mn 27%"}, {"frequency_cm-1": 213, "symmetry": "Au (∥ b)", "relative_intensity": 7, "raman_active": false, "kinetic_energy": "O 83%"}, {"frequency_cm-1": 215, "symmetry": "Bg", "relative_intensity": null, "raman_active": true, "kinetic_energy": "O 100%"}, {"frequency_cm-1": 226, "symmetry": "Ag", "relative_intensity": null, "raman_active": true, "kinetic_energy": "Ca 40%, O 25%, Mn 20%"}, {"frequency_cm-1": 228, "symmetry": "Bg", "relative_intensity": null, "raman_active": true, "kinetic_energy": "O 94%"}, {"frequency_cm-1": 230, "symmetry": "Bg", "relative_intensity": null, "raman_active": true, "kinetic_energy": "O 86%"}, {"frequency_cm-1": 231, "symmetry": "Ag", "relative_intensity": null, "raman_active": true, "kinetic_energy": "O 88%"}, {"frequency_cm-1": 253, "symmetry": "Au (∥ b)", "relative_intensity": 31, "raman_active": false, "kinetic_energy": "Ca 57%, O 32%"}, {"frequency_cm-1": 253, "symmetry": "Bu (⊥ b)", "relative_intensity": 31, "raman_active": false, "kinetic_energy": "Ca 59%, O 30%"}, {"frequency_cm-1": 258, "symmetry": "Au (∥ b)", "relative_intensity": 0, "raman_active": false, "kinetic_energy": "O 100%"}, {"frequency_cm-1": 267, "symmetry": "Bg", "relative_intensity": null, "raman_active": true, "kinetic_energy": "Ca 66%, O 31%"}, {"frequency_cm-1": 267, "symmetry": "Ag", "relative_intensity": null, "raman_active": true, "kinetic_energy": "Ca 70%, O 27%"}, {"frequency_cm-1": 269, "symmetry": "Bu (⊥ b)", "relative_intensity": 28, "raman_active": false, "kinetic_energy": "Ca 77%"}, {"frequency_cm-1": 303, "symmetry": "Au (∥ b)", "relative_intensity": 10, "raman_active": false, "kinetic_energy": "O 54%, Mn 25%"}, {"frequency_cm-1": 306, "symmetry": "Bu (⊥ b)", "relative_intensity": 6, "raman_active": false, "kinetic_energy": "O 42%, Mn 35%, Ca 22%"}, {"frequency_cm-1": 317, "symmetry": "Au (∥ b)", "relative_intensity": 1, "raman_active": false, "kinetic_energy": "O 52%, Cr 25%"}, {"frequency_cm-1": 327, "symmetry": "Bg", "relative_intensity": null, "raman_active": true, "kinetic_energy": "O 69%, Cr 29%"}, {"frequency_cm-1": 330, "symmetry": "Ag", "relative_intensity": null, "raman_active": true, "kinetic_energy": "O 57%, Mn 20%, Ca 18%"}, {"frequency_cm-1": 331, "symmetry": "Bu (⊥ b)", "relative_intensity": 33, "raman_active": false, "kinetic_energy": "O 68%, Cr 25%"}, {"frequency_cm-1": 334, "symmetry": "Ag", "relative_intensity": null, "raman_active": true, "kinetic_energy": "O 65%, Mn 16%, Ca 16%"}, {"frequency_cm-1": 337, "symmetry": "Bu (⊥ b)", "relative_intensity": 3, "raman_active": false, "kinetic_energy": "O 88%"}, {"frequency_cm-1": 342, "symmetry": "Bg", "relative_intensity": null, "raman_active": true, "kinetic_energy": "O 97%"}, {"frequency_cm-1": 345, "symmetry": "Ag", "relative_intensity": null, "raman_active": true, "kinetic_energy": "O 99%"}, {"frequency_cm-1": 347, "symmetry": "Au (∥ b)", "relative_intensity": 1, "raman_active": false, "kinetic_energy": "O 71%, Mn 27%"}, {"frequency_cm-1": 350, "symmetry": "Bu (⊥ b)", "relative_intensity": 0, "raman_active": false, "kinetic_energy": "O 79%, Mn 19%"}, {"frequency_cm-1": 365, "symmetry": "Ag", "relative_intensity": null, "raman_active": true, "kinetic_energy": "O 70%, Cr 22%"}, {"frequency_cm-1": 377, "symmetry": "Bg", "relative_intensity": null, "raman_active": true, "kinetic_energy": "O 48%, Mn 47%"}, {"frequency_cm-1": 378, "symmetry": "Ag", "relative_intensity": null, "raman_active": true, "kinetic_energy": "O 48%, Mn 46%"}, {"frequency_cm-1": 378, "symmetry": "Bu (⊥ b)", "relative_intensity": 42, "raman_active": false, "kinetic_energy": "O 64%, Mn 27%"}, {"frequency_cm-1": 383, "symmetry": "Bu (⊥ b)", "relative_intensity": 2, "raman_active": false, "kinetic_energy": "O 78%, Cr 18%"}, {"frequency_cm-1": 398, "symmetry": "Bu (⊥ b)", "relative_intensity": 0, "raman_active": false, "kinetic_energy": "O 92%"}, {"frequency_cm-1": 398, "symmetry": "Au (∥ b)", "relative_intensity": 0, "raman_active": false, "kinetic_energy": "O 92%"}, {"frequency_cm-1": 406, "symmetry": "Ag", "relative_intensity": null, "raman_active": true, "kinetic_energy": "O 83%"}, {"frequency_cm-1": 420, "symmetry": "Bg", "relative_intensity": null, "raman_active": true, "kinetic_energy": "O 92%"}, {"frequency_cm-1": 420, "symmetry": "Ag", "relative_intensity": null, "raman_active": true, "kinetic_energy": "O 92%"}, {"frequency_cm-1": 425, "symmetry": "Au (∥ b)", "relative_intensity": 3, "raman_active": false, "kinetic_energy": "O 88%"}, {"frequency_cm-1": 425, "symmetry": "Bu (⊥ b)", "relative_intensity": 3, "raman_active": false, "kinetic_energy": "O 88%"}, {"frequency_cm-1": 444, "symmetry": "Ag", "relative_intensity": null, "raman_active": true, "kinetic_energy": "O 89%"}, {"frequency_cm-1": 455, "symmetry": "Bu (⊥ b)", "relative_intensity": 21, "raman_active": false, "kinetic_energy": "Mn 55%, O 43%"}, {"frequency_cm-1": 525, "symmetry": "Bu (⊥ b)", "relative_intensity": 64, "raman_active": false, "kinetic_energy": "O 81%, Mn 17%"}, {"frequency_cm-1": 527, "symmetry": "Bg", "relative_intensity": null, "raman_active": true, "kinetic_energy": "O 96%"}, {"frequency_cm-1": 527, "symmetry": "Ag", "relative_intensity": null, "raman_active": true, "kinetic_energy": "O 96%"}, {"frequency_cm-1": 541, "symmetry": "Bu (⊥ b)", "relative_intensity": 30, "raman_active": false, "kinetic_energy": "O 70%, Mn 29%"}, {"frequency_cm-1": 541, "symmetry": "Au (∥ b)", "relative_intensity": 31, "raman_active": false, "kinetic_energy": "O 70%, Mn 30%"}, {"frequency_cm-1": 559, "symmetry": "Ag", "relative_intensity": null, "raman_active": true, "kinetic_energy": "O 79%, Mn 20%"}, {"frequency_cm-1": 593, "symmetry": "Bg", "relative_intensity": null, "raman_active": true, "kinetic_energy": "O 88%"}, {"frequency_cm-1": 594, "symmetry": "Ag", "relative_intensity": null, "raman_active": true, "kinetic_energy": "O 88%"}, {"frequency_cm-1": 596, "symmetry": "Au (∥ b)", "relative_intensity": 96, "raman_active": false, "kinetic_energy": "O 84%"}, {"frequency_cm-1": 596, "symmetry": "Bu (⊥ b)", "relative_intensity": 96, "raman_active": false, "kinetic_energy": "O 84%"}, {"frequency_cm-1": 631, "symmetry": "Bu (⊥ b)", "relative_intensity": 67, "raman_active": false, "kinetic_energy": "O 76%, Mn 23%"}, {"frequency_cm-1": 643, "symmetry": "Ag", "relative_intensity": null, "raman_active": true, "kinetic_energy": "O 100%"}, {"frequency_cm-1": 714, "symmetry": "Bu (⊥ b)", "relative_intensity": 45, "raman_active": false, "kinetic_energy": "O 89%"}, {"frequency_cm-1": 728, "symmetry": "Au (∥ b)", "relative_intensity": 100, "raman_active": false, "kinetic_energy": "O 75%, Cr 25%", "motion": "stretches Cr–O"}, {"frequency_cm-1": 733, "symmetry": "Bg", "relative_intensity": null, "raman_active": true, "kinetic_energy": "O 74%, Cr 26%", "motion": "stretches Cr–O"}, {"frequency_cm-1": 744, "symmetry": "Ag", "relative_intensity": null, "raman_active": true, "kinetic_energy": "O 89%"}, {"frequency_cm-1": 777, "symmetry": "Ag", "relative_intensity": null, "raman_active": true, "kinetic_energy": "O 71%, Cr 29%", "motion": "stretches Cr–O"}, {"frequency_cm-1": 785, "symmetry": "Bu (⊥ b)", "relative_intensity": 68, "raman_active": false, "kinetic_energy": "O 71%, Cr 29%", "motion": "stretches Cr–O"}, {"frequency_cm-1": 842, "symmetry": "Bu (⊥ b)", "relative_intensity": 7, "raman_active": false, "kinetic_energy": "O 96%", "motion": "stretches Cr–O"}, {"frequency_cm-1": 849, "symmetry": "Ag", "relative_intensity": null, "raman_active": true, "kinetic_energy": "O 98%", "motion": "stretches Cr–O"}, {"frequency_cm-1": 880, "symmetry": "Ag", "relative_intensity": null, "raman_active": true, "kinetic_energy": "O 68%, Cr 32%", "motion": "stretches Cr–O"}, {"frequency_cm-1": 912, "symmetry": "Bu (⊥ b)", "relative_intensity": 56, "raman_active": false, "kinetic_energy": "O 73%, Cr 27%", "motion": "stretches Cr–O"}]}}, "structure": {"cell": {"a": 10.091, "b": 5.83, "c": 17.488, "beta": 101.14}, "sites": [["Ba", "2a", 0, 0, 0], ["Ba", "4i", 0.1456, 0, 0.437], ["Ba", "4i", 0.2271, 0, 0.6801], ["Ba", "4i", 0.388, 0, 0.1652], ["Ca", "4i", 0.0739, 0, 0.2235], ["Mn", "2d", 0, 0.5, 0.5], ["Mn", "4i", 0.4508, 0, 0.3529], ["Cr", "4i", 0.303, 0, 0.909], ["O", "4i", 0.1317, 0, 0.8743], ["O", "4i", 0.278, 0, 0.293], ["O", "4i", 0.3289, 0, 0.0059], ["O", "4i", 0.3769, 0, 0.5698], ["O", "8j", 0.0072, 0.2708, 0.293], ["O", "8j", 0.0966, 0.2804, 0.5698], ["O", "8j", 0.1289, 0.2649, 0.1271]], "relaxed_in": "r²SCAN+U (U = 1.7 eV on Mn and 1 eV on Cr)", "starting_structure": "a calculated one from the Materials Project"}, "ground_state": {"method": "r²SCAN+U", "program": "dft", "energy_above_hull_meV_per_atom": 0, "magnetic_order": "antiferromagnetic"}, "notes_on_the_results": {"notes": ["HSE06 gave no electronic permittivity. One of its runs stopped before its end. So PBEsol stood in for HSE06, with a U of 2.8 eV on Cr and 3.9 eV on Mn. In our tests PBEsol+U's value was 8 to 34% above HSE06's in seven magnets, and 81% in one with a narrow gap, so it doesn't compare well with another crystal's in HSE06.", "The second strongest line, at 596 cm⁻¹, is 96% as strong as the strongest, so a small error could make them change places. No line or strength counts as a value, since the structure is unstable.", "The Born charges, as means over directions and each element's atoms, are 2.83 for Ba, 3.07 for Ca, 3.28 for Mn, 3.75 for Cr and −2.16 for O. A line's dipole needn't follow from the mean Born charges, since their principal values run from 1.99 to 4.13 for Ba, from 2.34 to 4.73 for Mn, from 2.73 to 4.29 for Cr and from −3.83 to −0.85 for O.", "An imaginary frequency means that in r²SCAN+U the crystal would distort along that vibration. Moving the atoms along the vibration at 60i cm⁻¹ would lower the space group to C2.", "The remaining notes are on the crystal's structure and ground state.", "The crystal's relaxation began in space group R-3m with 34 atoms in the primitive cell, and didn't keep that symmetry."]}, "run_times": {"this_property": ["r²SCAN+U finite-difference Γ-point phonons with their ground state (68 atoms, 49 k-points, spin-polarised): 86 min on 32 vCPUs (Intel Xeon).", "r²SCAN+U single point with Berry-phase polarisation, 17 runs (68 atoms, 196 k-points, spin-polarised): 4.6 to 23 min each on 16 vCPUs, summing to 3.1 h.", "r²SCAN+U single point with Berry-phase polarisation, 46 runs (68 atoms, 196 k-points, spin-polarised): 7.0 to 20 min each on 32 vCPUs, summing to 9.2 h.", "HSE06 single point, unfinished (68 atoms, 15 k-points, spin-polarised): 5.0 h on 16 vCPUs (AMD EPYC).", "PBEsol+U single point, 3 runs (68 atoms, spin-polarised): from 14 s (15 k-points) to 22 s (49 k-points) on 16 vCPUs, summing to 58 s.", "PBEsol+U search for the lowest filling of the orbitals (68 atoms, 6 k-points, spin-polarised, light settings): 7.6 min on 16 vCPUs (Intel Xeon).", "PBEsol+U single point with band energies, 2 runs (68 atoms, 49 k-points, spin-polarised): 48 s (bands at 33 k-points) and 62 s (bands at 53 k-points) on 16 vCPUs (AMD EPYC).", "PBEsol+U DFPT permittivity and Born charges with their ground state (68 atoms, 49 k-points, further k-points of its own for the field's response, spin-polarised): 5.6 min on 16 vCPUs (AMD EPYC).", "Together these used 473 vCPU-hours."]}}